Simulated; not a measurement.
{"formula": "CsTeSe3", "space_group": "P2_1/c", "property": "effective masses", "method": {"name": "r²SCAN+rVV10 without spin–orbit coupling or phonons, as the bare bands' conductivity masses, averaged over each edge's carriers at 300 K", "program": "The DFT code and BoltzTraP2 26.3.1", "known_error": "In our tests against HSE06 with spin–orbit coupling, r²SCAN's mean masses were 8% off for the electrons of 12 semiconductors and 13% off for the holes of nine, which were mostly too light."}, "notes": ["A carrier's mass is the harmonic mean over directions.", "The distance to the next band is the least at one k-point, among the states within 0.1 eV of the edge.", "Spin–orbit coupling on its heavy atoms can change the masses markedly.", "Coordinates of k are in the reciprocal axes of the conventional cell.", "The remaining notes are on the crystal's structure and ground state.", "Without spin–orbit coupling, a narrow gap in r²SCAN+rVV10 of a compound of Sb, Te, Hg or Tl can be too wide as well as too narrow."], "structure": {"cell": {"a": 7.44, "b": 6.756, "c": 13.426, "beta": 95.66}, "sites": [["Cs", "4e", 0.1384, 0.1104, 0.3568], ["Te", "4e", 0.3762, 0.5663, 0.6246], ["Se", "4e", 0.1151, 0.5975, 0.4678], ["Se", "4e", 0.3469, 0.0059, 0.7095], ["Se", "4e", 0.4528, 0.1982, 0.5798]], "relaxed_in": "r²SCAN+rVV10", "starting_structure": "a calculated one from the Materials Project"}, "values": {"electron_mass_mₑ": 0.52, "electron_masses_by_direction_mₑ": {"along b": 0.29, "at 10° from the normal to the ab plane": 0.57, "at 10° from a": 1.8}, "electron_density_of_states_mass_mₑ": 0.98, "effective_density_of_conduction_states_at_300_K_per_cm3": 2.4e+19, "conduction_bottom_at": "near k = (0, 0.2, 0)", "distance_to_the_next_conduction_band_eV": 0.19, "hole_mass_mₑ": 0.45, "hole_masses_by_direction_mₑ": {"along b": 0.28, "at 4° from [101]": 0.37, "at 28° from [10−1]": 2.3}, "hole_density_of_states_mass_mₑ": 0.61, "effective_density_of_valence_states_at_300_K_per_cm3": 1.2e+19, "valence_top_at": "zone-boundary point k = (0.5, 0, 0)", "distance_to_the_next_valence_band_eV": 0.44}, "ground_state": {"method": "r²SCAN+rVV10", "program": "dft", "energy_above_hull_meV_per_atom": 0, "magnetic_order": "none"}, "run_times": {"this_property": ["r²SCAN+rVV10 single point with band energies, 6 runs (20 atoms, 18 k-points): from 15 s (bands at 30 k-points) to 73 s (bands at 320 k-points) on 16 vCPUs (AMD EPYC), summing to 5.3 min.", "r²SCAN+rVV10 single point with band energies (20 atoms, 18 k-points, bands at 1 k-point): 17 s on 4 vCPUs (AMD EPYC).", "BoltzTraP2, band interpolation and Boltzmann transport (20 atoms, 6 bands, 699 irreducible k-points): 22 s on 4 vCPUs (AMD EPYC).", "Together these used 88 vCPU-minutes."]}}